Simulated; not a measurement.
{"material": "amorphous SiO₂/largely crystalline HfO₂ with an oxide layer of 75% Lu and 25% La", "family": "dipole layers between amorphous silica and largely crystalline hafnia", "design": {"dopant": "La", "codopant": "Lu", "share": 75}, "added_cations_1e14_per_cm2": {"La": 1.81, "Lu": 5.44}, "method": "Learned potentials made this structure. NEP89 quenched the two films, and PET-MAD relaxed them, and then, with every mass set to 25 u, melted the middle of the stack at 5000 K, held it at 3200 K for 4.5 ps, cooled it to 1400 K in 9 ps and then to 100 K, and relaxed it. r²SCAN at 500 eV (PAW, Γ point, dipole correction) then relaxed it for up to 12 steps, towards 0.12 eV/Å. Atoms tagged 0 stayed where the potentials put them, and those tagged 2 moved as one body. The undoped stacks' and crystalline oxides' values were calculated beforehand in the DFT code, with the same PAW files. A threshold shift is the vacuum step of a blank, which is the same stack with a layer of HfO₂, less this stack's.", "check_against_measurements": "This method missed its check: for six elements, differences between mean shifts were 0.32 V off, where 0.25 was allowed and predicting no change gives 0.44. That supports a large change's direction, and not its size. The other quantities are unchecked. No measured shift was compared for Lu.", "limits": "There is no silicon channel, gate metal or fixed charge, and the layer was put at the interface by hand. The potentials have no explicit long-range electrostatics. PET-MAD's energies favour large dipoles more than r²SCAN's do, so it probably exaggerates differences between layers. The slab's free faces can set its gap. The melt's height is fixed by an assumed volume for each oxide, which the added thickness mostly repeats.", "note": "This is one small glass. Its step scatters from glass to glass by 0.6 to 1.2 V, depending on the layer, so only the mean of many is a prediction. A state's shares are as the DFT code divides it among the atoms, and another division would give other shares.", "zero_of_the_shifts": "The blank only adds HfO₂ to HfO₂, which should shift nothing, yet its vacuum step lies 0.26 ± 0.05 V from that of the stack with no layer, for an unknown cause. So the zero of these shifts is unsure by about that much, and those from the blank were mostly more negative than the measured ones.", "threshold_shift_of_all_cells_V": {"mean": -0.294, "standard_error": 0.073, "cells": 128, "mean_from_the_stack_with_no_layer": -0.029}, "r2SCAN": {"vacuum_step_hafnia_less_silica_eV": -1.383, "slab_gap_eV": 4.291, "highest_filled_state_shares": {"Si": 0.0, "O": 0.78, "Hf": 0.02, "Lu": 0.19, "La": 0.02}, "lowest_empty_state_shares": {"Si": 0.0, "O": 0.4, "Hf": 0.59, "Lu": 0.0, "La": 0.0}, "threshold_shift_V": -0.401, "largest_force_left_eV_per_angstrom": 0.193, "dopants": {"La": {"effective_coordination_number": 5.68, "oxygen_bond_angstrom": 2.492, "share_of_its_oxygens_on_Si": 0.42, "share_of_its_oxygens_on_Hf": 0.58}, "Lu": {"effective_coordination_number": 5.05, "oxygen_bond_angstrom": 2.197, "share_of_its_oxygens_on_Si": 0.39, "share_of_its_oxygens_on_Hf": 0.61}}, "Si_O_Si_bridges": 43, "oxygens_on_one_Si": 10, "O_O_bonds": 0}, "structure_from_the_learned_potentials": {"cell_angstrom": [10.5, 10.5, 29.0], "elements": "Si Si Si O O Si O Si O O O O O Si O Si O Si O O O Si O O Si O O O O O Si Si Si O Si Si O Si O O O O Si O Si O O O O O Si Si O O O Si Si O O O Si O O Si O O O O O O O O O O Hf O Hf Hf Hf O O Hf O O O O O O Hf Hf O Hf Hf O O Hf Hf O O Hf Hf Hf O O O Hf O Hf O Hf Hf O O O O O Hf O O Hf O O O O O O O O O O Hf O O O O O Hf O O Hf O O O Hf O O O Lu Lu O O Lu O O O O O La O Lu La Lu O Lu", "tags": "01111111100001010101110111110010001100111110011111000000000100001001011121112222112112211221212212122121211122121112112211112121121122212122222111111111111111111111", "positions_angstrom": [[6.223, 4.49, 6.453], [5.646, 4.557, 9.289], [8.79, 2.378, 10.951], [4.194, 8.957, 16.597], [4.738, 9.489, 12.467], [1.295, 5.732, 10.634], [0.91, 5.008, 9.259], [7.582, 8.94, 13.778], [1.034, 4.852, 12.064], [4.187, 0.811, 5.802], [7.568, 8.087, 5.904], [6.368, 3.982, 7.981], [7.666, 4.291, 5.705], [2.721, 4.43, 12.009], [9.73, 7.758, 7.385], [3.099, 9.512, 12.608], [4.166, 2.169, 7.997], [3.768, 1.684, 11.652], [9.373, 4.705, 7.64], [8.015, 2.769, 15.236], [0.227, 10.259, 13.839], [9.887, 0.01, 12.509], [4.89, 8.663, 6.258], [0.919, 0.998, 16.629], [5.869, 8.743, 11.576], [6.654, 5.689, 10.079], [6.679, 9.734, 10.617], [7.958, 3.345, 11.956], [3.679, 10.112, 8.096], [10.27, 10.38, 7.113], [7.363, 10.484, 9.356], [9.988, 9.17, 8.127], [6.169, 7.696, 6.713], [6.127, 0.39, 8.278], [5.703, 6.886, 9.426], [2.923, 9.397, 15.635], [9.416, 6.224, 5.356], [9.2, 7.764, 5.85], [9.788, 1.555, 11.975], [2.901, 5.596, 10.837], [2.895, 0.627, 12.592], [8.511, 8.035, 14.755], [1.02, 8.753, 10.425], [8.571, 9.499, 8.804], [10.389, 3.931, 8.652], [4.66, 5.808, 8.784], [7.969, 1.348, 9.991], [9.658, 3.28, 9.929], [0.621, 7.19, 10.627], [3.84, 4.584, 13.109], [9.216, 4.729, 6.009], [3.746, 9.859, 6.476], [6.428, 7.874, 8.337], [5.076, 3.48, 5.848], [2.205, 9.547, 5.935], [0.645, 10.102, 5.78], [0.906, 2.618, 6.11], [0.977, 9.071, 8.747], [0.717, 1.18, 5.308], [5.191, 3.533, 10.38], [3.995, 2.358, 6.376], [5.842, 6.102, 6.415], [2.51, 2.918, 5.984], [4.596, 0.791, 8.759], [4.22, 0.887, 10.314], [0.59, 2.769, 7.73], [10.373, 3.712, 5.433], [2.407, 8.914, 11.272], [10.183, 8.895, 5.084], [5.072, 7.724, 10.634], [5.078, 1.996, 12.587], [2.965, 0.617, 18.255], [9.826, 4.734, 22.093], [0.484, 3.343, 15.303], [6.339, 3.877, 15.834], [1.339, 8.63, 19.53], [1.078, 0.599, 22.386], [6.326, 8.508, 23.483], [2.822, 3.261, 23.486], [6.326, 9.982, 22.094], [9.709, 3.611, 18.097], [9.788, 2.42, 19.891], [6.326, 2.009, 21.901], [9.818, 6.214, 18.293], [4.495, 8.614, 19.677], [4.574, 1.964, 23.858], [1.076, 1.97, 23.858], [1.148, 0.833, 20.184], [6.322, 2.266, 19.744], [9.826, 3.263, 23.486], [2.828, 9.984, 22.1], [9.921, 7.588, 19.702], [6.323, 3.26, 23.485], [9.759, 1.021, 18.495], [1.076, 7.218, 23.859], [9.829, 8.512, 23.487], [4.752, 10.094, 18.362], [2.826, 2.012, 21.9], [6.292, 6.231, 18.383], [4.576, 0.598, 22.385], [4.574, 5.846, 22.379], [8.102, 10.183, 18.426], [6.329, 7.258, 21.896], [4.587, 6.093, 20.25], [8.072, 1.965, 23.857], [2.849, 7.326, 19.84], [6.379, 3.625, 18.03], [2.852, 2.166, 19.718], [8.077, 7.215, 23.852], [1.075, 5.851, 22.383], [6.421, 7.577, 19.828], [1.072, 4.412, 23.912], [8.077, 6.188, 20.225], [4.626, 0.844, 20.2], [8.579, 0.112, 16.442], [4.575, 4.406, 23.907], [8.112, 4.974, 18.475], [1.122, 3.36, 19.955], [9.832, 2.014, 21.902], [2.827, 8.51, 23.485], [9.837, 8.99, 18.042], [4.947, 5.299, 16.422], [1.579, 9.038, 16.458], [8.024, 3.465, 19.998], [8.074, 4.407, 23.908], [6.312, 0.887, 18.199], [9.828, 9.984, 22.099], [8.16, 8.695, 19.944], [4.537, 3.377, 19.843], [6.325, 4.731, 22.093], [0.992, 10.316, 18.334], [2.805, 3.414, 17.882], [4.578, 7.213, 23.852], [2.825, 7.261, 21.899], [9.837, 7.264, 21.9], [6.4, 9.564, 14.691], [8.075, 5.846, 22.381], [6.772, 4.838, 14.088], [2.823, 4.734, 22.097], [8.076, 0.596, 22.386], [4.578, 9.654, 23.91], [8.075, 9.656, 23.911], [1.078, 9.66, 23.916], [4.561, 4.898, 18.409], [6.503, 8.83, 18.037], [10.412, 9.657, 11.192], [2.876, 6.103, 18.265], [9.604, 2.094, 16.499], [5.17, 0.804, 14.379], [6.849, 7.995, 12.632], [8.354, 10.077, 12.911], [10.041, 9.342, 15.641], [7.976, 0.897, 20.224], [4.881, 2.53, 15.505], [1.081, 6.17, 20.264], [3.275, 0.465, 15.312], [7.832, 5.321, 16.482], [6.3, 7.237, 16.15], [2.723, 2.895, 11.436], [2.412, 2.373, 15.98], [9.145, 4.221, 13.961], [5.84, 4.049, 12.345], [2.843, 8.796, 14.06], [1.063, 4.859, 18.465]]}, "structure_after_r2SCAN": {"cell_angstrom": [10.5, 10.5, 29.0], "elements": "Si Si Si O O Si O Si O O O O O Si O Si O Si O O O Si O O Si O O O O O Si Si Si O Si Si O Si O O O O Si O Si O O O O O Si Si O O O Si Si O O O Si O O Si O O O O O O O O O O Hf O Hf Hf Hf O O Hf O O O O O O Hf Hf O Hf Hf O O Hf Hf O O Hf Hf Hf O O O Hf O Hf O Hf Hf O O O O O Hf O O Hf O O O O O O O O O O Hf O O O O O Hf O O Hf O O O Hf O O O Lu Lu O O Lu O O O O O La O Lu La Lu O Lu", "tags": "01111111100001010101110111110010001100111110011111000000000100001001011121112222112112211221212212122121211122121112112211112121121122212122222111111111111111111111", "positions_angstrom": [[6.223, 4.49, 6.453], [5.739, 4.574, 9.336], [8.803, 2.393, 10.915], [4.567, 9.176, 16.299], [4.853, 9.506, 12.46], [1.352, 5.676, 10.637], [0.999, 4.947, 9.254], [7.915, 8.922, 13.508], [0.94, 4.763, 12.021], [4.187, 0.811, 5.802], [7.568, 8.087, 5.904], [6.368, 3.982, 7.981], [7.666, 4.291, 5.705], [2.598, 4.28, 12.111], [9.73, 7.758, 7.385], [3.195, 9.473, 12.482], [4.166, 2.169, 7.997], [3.695, 1.609, 11.591], [9.373, 4.705, 7.64], [8.463, 2.953, 14.961], [0.382, 10.438, 13.771], [10.096, 0.123, 12.4], [4.89, 8.663, 6.258], [1.591, 1.48, 16.477], [5.958, 8.76, 11.517], [6.797, 5.726, 9.982], [6.679, 9.819, 10.588], [7.914, 3.235, 11.962], [3.679, 10.112, 8.096], [10.27, 10.38, 7.113], [7.383, 10.519, 9.319], [9.988, 9.17, 8.127], [6.169, 7.696, 6.713], [6.127, 0.39, 8.278], [5.759, 6.874, 9.428], [3.258, 9.61, 15.404], [9.416, 6.224, 5.356], [9.2, 7.764, 5.85], [9.954, 1.624, 11.803], [2.928, 5.518, 11.049], [2.764, 0.521, 12.37], [8.925, 7.987, 14.361], [1.142, 8.704, 10.382], [8.571, 9.499, 8.804], [10.389, 3.931, 8.652], [4.682, 5.786, 8.869], [8.026, 1.373, 9.916], [9.596, 3.393, 9.927], [0.702, 7.146, 10.614], [3.547, 4.19, 13.387], [9.216, 4.729, 6.009], [3.746, 9.859, 6.476], [6.428, 7.874, 8.337], [5.076, 3.48, 5.848], [2.205, 9.547, 5.935], [0.645, 10.102, 5.78], [0.906, 2.618, 6.11], [0.977, 9.071, 8.747], [0.717, 1.18, 5.308], [5.289, 3.608, 10.487], [3.995, 2.358, 6.376], [5.842, 6.102, 6.415], [2.51, 2.918, 5.984], [4.596, 0.791, 8.759], [4.223, 0.85, 10.284], [0.59, 2.769, 7.73], [10.373, 3.712, 5.433], [2.58, 8.762, 11.162], [10.183, 8.895, 5.084], [5.136, 7.711, 10.644], [5.016, 1.85, 12.5], [3.458, 0.713, 18.034], [10.325, 4.941, 21.729], [0.87, 3.622, 14.912], [6.822, 3.969, 15.624], [1.807, 8.835, 19.194], [1.576, 0.806, 22.022], [6.825, 8.715, 23.119], [3.321, 3.468, 23.121], [6.825, 10.188, 21.73], [10.187, 3.775, 17.71], [10.293, 2.591, 19.511], [6.824, 2.216, 21.536], [10.307, 6.401, 17.904], [4.982, 8.777, 19.363], [5.073, 2.172, 23.494], [1.574, 2.176, 23.494], [1.586, 1.056, 19.843], [6.821, 2.44, 19.404], [10.324, 3.47, 23.121], [3.326, 10.191, 21.736], [10.404, 7.763, 19.35], [6.821, 3.467, 23.121], [10.193, 1.186, 18.115], [1.575, 7.424, 23.495], [10.328, 8.719, 23.123], [5.238, 10.264, 18.071], [3.325, 2.219, 21.536], [6.78, 6.366, 18.04], [5.074, 0.805, 22.021], [5.072, 6.053, 22.014], [8.554, 10.342, 18.106], [6.828, 7.465, 21.532], [5.059, 6.271, 19.897], [8.57, 2.172, 23.492], [3.31, 7.535, 19.483], [6.862, 3.792, 17.731], [3.334, 2.344, 19.347], [8.575, 7.422, 23.488], [1.574, 6.058, 22.018], [6.898, 7.74, 19.462], [1.57, 4.619, 23.548], [8.593, 6.37, 19.856], [5.168, 1.019, 19.861], [9.045, 0.202, 16.099], [5.073, 4.613, 23.542], [8.621, 5.146, 18.13], [1.627, 3.549, 19.553], [10.33, 2.221, 21.538], [3.325, 8.717, 23.121], [10.281, 9.146, 17.736], [5.349, 5.376, 16.132], [1.924, 9.344, 16.264], [8.533, 3.652, 19.649], [8.573, 4.614, 23.544], [6.792, 1.068, 17.833], [10.327, 10.191, 21.734], [8.628, 8.872, 19.616], [5.014, 3.533, 19.516], [6.824, 4.938, 21.729], [1.454, 10.557, 17.983], [3.354, 3.628, 17.492], [5.076, 7.42, 23.488], [3.323, 7.468, 21.534], [10.335, 7.47, 21.535], [6.801, 9.488, 14.53], [8.573, 6.053, 22.017], [6.959, 5.05, 13.901], [3.321, 4.941, 21.733], [8.574, 0.803, 22.021], [5.077, 9.862, 23.546], [8.573, 9.863, 23.547], [1.577, 9.867, 23.551], [4.997, 5.058, 18.112], [6.96, 8.982, 17.7], [10.634, 9.665, 11.186], [3.355, 6.316, 17.903], [10.145, 2.211, 16.091], [5.612, 0.748, 14.205], [7.056, 8.011, 12.445], [8.551, 10.147, 12.681], [10.351, 9.255, 15.436], [8.464, 1.083, 19.871], [5.446, 2.67, 15.009], [1.564, 6.349, 19.891], [3.651, 0.636, 14.956], [8.32, 5.479, 16.114], [6.64, 7.277, 15.799], [2.692, 2.846, 11.34], [2.913, 2.794, 15.426], [9.442, 4.576, 13.751], [5.853, 3.859, 12.508], [2.946, 8.814, 13.955], [1.552, 5.038, 18.061]]}, "run_times": ["melt and quench of 2 cells with the learned potential PET-MAD, 64 runs (164 atoms): 2,063 to 4,478 s each on 4 vCPUs (AMD EPYC, Intel Xeon).", "r²SCAN relaxation, 128 runs (164 atoms): 134 to 1,118 s each on 16 vCPUs (AMD EPYC, Intel Xeon).", "HSE06 single point, 4 runs (164 atoms): 460 to 933 s each on 16 vCPUs (AMD EPYC, Intel Xeon)."]}